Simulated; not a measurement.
{"formula": "Sr2PN3", "space_group": "Cmce", "property": "Bader charges", "method": {"name": "r²SCAN, with Bader's analysis of the density", "program": "our DFT code", "known_error": "In our tests on over 100 crystals, our DFT code's and VASP's mean charges of an element differed by 0.01 e in the median, and by about 0.3 e at most, in perchlorates, where our DFT code's match a calculation with all the electrons."}, "notes": ["Sites are numbered by element in the order of the structure's list, and are given only where an element's atoms differ by 0.05 e or more.", "A Bader charge is not an oxidation state: in a salt it's usually smaller, and in an alloy it also counts how the atoms share the space.", "Our own script averages the atoms' charges, and gives any maximum of the density on a bond between two like atoms of a non-metal or metalloid to those atoms.", "The remaining notes are on the crystal's structure and ground state.", "The gap in r²SCAN is typically 20 to 30% too narrow, by our tests."], "structure": {"cell": {"a": 5.357, "b": 10.848, "c": 11.929}, "sites": [["Sr", "8f", 0, 0.0568, 0.1425], ["Sr", "8f", 0, 0.1395, 0.5755], ["P", "8f", 0, 0.2424, 0.3317], ["N", "8e", 0.25, 0.2801, 0.25], ["N", "8f", 0, 0.0947, 0.3591], ["N", "8f", 0, 0.165, 0.9387]], "relaxed_in": "r²SCAN", "starting_structure": "a calculated one from the Alexandria database"}, "values": {"mean_charges_e": {"Sr": 1.5, "P": 3.44, "N": -2.15}, "charges_of_unlike_sites_e": {"N1": -2.19, "N2": -2.13, "N3": -2.13}, "mean_basin_volumes_Å3": {"Sr": 16.8, "P": 3.9, "N": 16.4}}, "ground_state": {"method": "r²SCAN", "program": "our DFT code", "energy_above_hull_meV_per_atom": 0, "magnetic_order": "none"}, "run_times": {"this_property": ["Our DFT code, r²SCAN single point with Bader charges (24 atoms, 144 k-points): 15 s on 16 vCPUs (AMD EPYC)."]}}